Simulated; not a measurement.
{"what": "The passage of one W atom through monolayer 1H-MoS₂ with a 21.8° tilt boundary of pentagons and heptagons, with S–S bonds.", "series": ["Metals through monolayer 1H-MoS₂ with a 21.8° tilt boundary of pentagons and heptagons, with S–S bonds (the metal changes)", "W through openings in monolayer 1H-MoS₂ (the opening changes)"], "method": "Plane-wave PAW DFT in our DFT code, with a smooth cutoff about 450 eV, Gaussian smearing of 0.01 eV, a dipole correction and a search for lower electronic states at each minimum and top. Structures, and every value that names no other method, are from r²SCAN+rVV10 on Γ alone, at its own lattice constant. The values of HSE06+rVV10, rev-vdW-DF2, RPBE are single points at those structures, and not their own minima or saddles. HSE06's rVV10 has our DFT code's own fitted damping. RPBE has no dispersion. Each value under energies includes the change that r²SCAN+rVV10 gave on a Γ-centred 3×3 k-mesh. The periodic cell is neutral, with one guest, and the sheet free-standing, with no substrate, metal film or field. Energies are static, with no zero-point or thermal terms, and with collinear spin and no spin–orbit coupling.", "search": "The learned potential PET-MAD-S 1.6 proposed the structures: it dropped the atom on up to ten spots of each face (or of one, where they're alike) and put it at 16 random places in the sheet, all within 2.6 Å of the defect's middle. The minima and tops given here were then relaxed in r²SCAN+rVV10, with every atom free and the cell fixed, the tops by a climbing elastic band. The atom was also dropped into the widest channel in r²SCAN+rVV10 itself. The path is the lowest over all those hops, which may be joined through copies by symmetry. Hops that looked far lower than the highest weren't climbed. No path was tried on which the atom stays behind in place of one of the sheet's, so a lower route may exist.", "lab_check": "The barriers are unchecked, as we found no measured one for a metal's passage through a known opening. Against related measurements, mostly on supported sheets or bulk crystals, r²SCAN+rVV10 missed two of our marks. Taking a top under the free atom's energy plus 0.3 eV as passable, it gave 4 of 5 reported outcomes (3 of them inferred with DFT's help), but not the only one that was blocked, Au at bilayer silica. For K on graphene it gave a binding 46% (0.46 eV) stronger, and a height just over 7% lower, than those on graphite, against marks of 25% and 7%. It met our marks on 6 bond lengths in graphene's holes (1.2% off on average; 4 are EXAFS fits of N-doped carbon powders) and on adatoms' sites and magnetism (5 of 6 right, but not Co's site).", "known_errors": "The search can miss a lower path or minimum. A second one, with other random starts and twice the effort, moved 5 of 58 random cases' barriers by over 0.1 eV: one down by 0.4 eV (53%), and four up by 8 to 14%. Another learned potential led DFT to a barrier over 0.1 eV lower in 2 of 27 (by 4 to 5%), and to such a deeper minimum in 1 of 28 (by 7% of its binding). Cells about twice as large moved 10 barriers by 0.05 eV on average (1.5% of their mean, but 45% of the smallest), and their binding energies by up to 7%, though the cases that depend most on the k-mesh weren't among them. In 4 cases VASP, on the same structures, differed by up to 0.02 eV in the barrier (at most 8%) and up to 0.13 eV in the binding energy (29% of that one).", "definitions": "A minimum counts if the guest has pulled none of the sheet's atoms from its place and lies within 3.4 Å of the defect's axis, or else only where no other was found. A landing is the lowest such one that an atom dropped from that side relaxed into, which can lie within the sheet, or at which the proposed paths stopped at over 2.1 Å from the middle on that side, if the way from there has the same top. A barrier is the path's top over that landing, so it leaves out the energy to get away again afterwards. The binding energy is the free atom's and the empty sheet's, less that of the deepest minimum that counts, which needn't lie on the path. A height is over the sheet's middle plane, as that lies about the atom. The solid metal is bcc W.", "empty_sheet": {"cell": "Mo40S80", "unstrained_lattice_constant_A": 3.172, "faces_are_alike": true, "widest_straight_channel_radius_to_the_nuclei_A": 2.02, "cell_moment_muB": {"r²SCAN+rVV10": 0.0, "HSE06+rVV10": 0.0, "rev-vdW-DF2": 0.0, "RPBE": 0.0}, "highest_filled_and_lowest_empty_level_from_the_upper_vacuum_eV": {"r²SCAN+rVV10": [-5.43, -5.31], "HSE06+rVV10": [-5.77, -5.17]}, "about": "The cell holds two opposed boundaries, 10.5 Å apart, and its sides were relaxed before the guest came. The second has the other element's like bonds, and the levels can be its."}, "free_atom_moment_muB": {"r²SCAN+rVV10": 6.0, "HSE06+rVV10": 6.0, "rev-vdW-DF2": 6.0, "RPBE": 6.0}, "outcome": "From above the atom relaxes as far as it does from below, so no barrier was found on the way in. What holds it back is the depth of its minimum. In r²SCAN+rVV10 the opening holds the atom 7.2 eV more tightly than the perfect sheet does, so getting away costs more than passing.", "energies": {"barrier_from_above_eV": {"r²SCAN+rVV10": 0.0}, "binding_energy_eV": {"r²SCAN+rVV10": 9.15, "HSE06+rVV10": 9.88, "rev-vdW-DF2": 9.51, "RPBE": 8.04}, "deepest_minimum_over_the_solid_metal_eV": {"r²SCAN+rVV10": -0.79}, "deepest_minimum_over_an_adatom_on_the_perfect_sheet_eV": {"r²SCAN+rVV10": -7.22, "HSE06+rVV10": -8.04, "rev-vdW-DF2": -7.37, "RPBE": -6.74}}, "agreement": {"binding_energy": "The 4 functionals span 1.84 eV (20% of r²SCAN+rVV10's value), and agree on the sign."}, "landing_from_above": {"height_A": -0.0, "nearest_neighbours_A": {"S": [2.34, 2.34, 2.37, 2.37, 2.64, 2.64], "Mo": [2.56, 2.85, 2.89, 3.12, 3.15]}, "guest_hirshfeld_moment_muB": 0.0, "guest_bader_charge_e": 1.31, "sheet_bonds_opened": ["S–S from 2.07 to 2.89 Å", "S–S from 2.07 to 2.89 Å"], "largest_move_of_a_sheet_atom_A": 0.62, "cell_moment_muB": {"r²SCAN+rVV10": 2.0, "HSE06+rVV10": 0.0, "rev-vdW-DF2": 2.0, "RPBE": 2.0}, "about_the_moments": "On the finer k-mesh r²SCAN+rVV10 gives the cell 0.0 μB, so these moments, and the splitting of any levels, come partly from the coarser one.", "highest_filled_and_lowest_empty_level_from_the_upper_vacuum_eV": {"r²SCAN+rVV10": [-5.5, -5.43], "HSE06+rVV10": [-5.81, -5.39]}}, "structures": {"about": "Cartesian positions in Å, from r²SCAN+rVV10, of the guest and of 24 of the sheet's atoms about its way.", "cell": [[16.932, 0.0, 0.0], [0.0, 20.971, 0.0], [0.0, 0.0, 17.0]], "empty": ["Mo -0.55 2.23 0.00", "S -1.19 3.98 1.54", "S -1.19 3.98 -1.54", "S -1.87 1.04 1.67", "S -1.87 1.04 -1.67", "S 1.22 1.80 1.53", "S 1.22 1.80 -1.53", "Mo 2.41 3.28 0.00", "Mo -0.55 -2.23 0.00", "S 1.22 -1.80 1.53", "S 1.22 -1.80 -1.53", "S -1.87 -1.04 1.67", "S -1.87 -1.04 -1.67", "S -1.19 -3.98 1.54", "S -1.19 -3.98 -1.54", "S -4.79 0.00 1.56", "S -4.79 0.00 -1.56", "Mo 2.41 -3.28 0.00", "Mo -3.67 1.41 0.00", "Mo 1.90 0.00 0.00", "S 3.68 0.00 1.56", "S 3.68 0.00 -1.56", "Mo -3.67 -1.41 0.00", "S -4.27 -3.06 -1.59"], "landing_from_above": ["W -0.82 -0.27 0.00", "Mo -0.43 2.59 0.00", "S -1.10 4.26 1.56", "S -1.10 4.26 -1.56", "S -1.60 1.30 1.59", "S -1.60 1.30 -1.59", "S 1.36 2.04 1.53", "S 1.36 2.04 -1.53", "Mo 2.55 3.45 0.00", "Mo -0.72 -2.83 0.00", "S 0.97 -1.56 1.46", "S 0.97 -1.56 -1.46", "S -1.93 -1.57 1.60", "S -1.93 -1.57 -1.60", "S -1.31 -4.45 1.59", "S -1.32 -4.45 -1.59", "S -4.58 -0.01 1.56", "S -4.58 -0.01 -1.56", "Mo 2.25 -3.23 0.00", "Mo -3.44 1.43 0.00", "Mo 1.99 0.24 0.00", "S 3.71 0.10 1.59", "S 3.71 0.10 -1.59", "Mo -3.68 -1.58 0.00", "S -4.39 -3.20 -1.58"]}, "run_times": ["relaxation with r²SCAN+rVV10 in our DFT code (3 atoms): 6 s on 8 vCPUs (AMD EPYC).", "starting structures, relaxed by the learned potential PET-MAD-S 1.6 (120 atoms): 83 s on 4 vCPUs (AMD EPYC).", "relaxation with r²SCAN+rVV10 in our DFT code (120 atoms): 51 s on 16 vCPUs (AMD EPYC).", "r²SCAN+rVV10 relaxations in our DFT code, with searches for lower electronic states, 7 runs (120 to 121 atoms): 254 to 2,486 s each on 16 vCPUs (AMD EPYC, Intel Xeon).", "a search for resting places and paths, by the learned potential PET-MAD-S 1.6 (121 atoms): 452 s on 8 vCPUs (AMD EPYC).", "single points in our DFT code, with searches for lower electronic states, by r²SCAN+rVV10, rev-vdW-DF2, RPBE, 3 runs (1 to 121 atoms): 36 to 2,176 s each on 16 vCPUs (AMD EPYC, Intel Xeon).", "HSE06+rVV10 single point in our DFT code, started from r²SCAN+rVV10's, with searches for lower electronic states, 3 runs (1 to 121 atoms): 16 to 182 s each on one H200.", "r²SCAN+rVV10 relaxation of the solid metal in our DFT code (1 atoms): 9 s on 8 vCPUs (AMD EPYC)."]}